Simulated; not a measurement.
{"material": "amorphous Y₀.₈Sr₀.₂O₁.₂N₀.₁₃ on SiGe₃", "family": "amorphous insulators on silicon, germanium and other cubic channels", "design": {"channel": "SiGe3", "host": "Y", "guest": "Sr", "share": 0.2, "nitrogen": 0.1}, "what": "one periodic stack of amorphous Y₀.₈Sr₀.₂O₁.₂N₀.₁₃ and SiGe₃(001), with two interfaces", "formula": "Sr10Y40Ge64N8O74Si24", "method": "A stack is periodic, with two abrupt interfaces on SiGe₃(001), and has no native oxide, interlayer, hydrogen or fixed charge. The insulator has just enough extra anions to take the electrons of the faces' cut bonds. The channel is an unstrained, ordered cell of eight atoms, and not a random alloy. The insulator was melted and quenched between the faces by the learned potential PET-MAD, with every mass set to 25 u, under restraints that keep the channel whole, its back bonds free of anions, the anions apart and the film unpolarised. Then r²SCAN relaxed it for up to about eight steps at one k-point, with the channel's inner planes held, and lined up the two sides by the potentials at their atoms. The insulator's edges are medians over 6 cells of the glass alone, which PET-MAD quenched and r²SCAN relaxed. They are from PBE0 with 1/ε∞ of exact exchange, in one snapshot of PET-MAD's zero-point and 300 K vibrations. The channel's edges are HSE06's at r²SCAN's lattice, with the valence edge raised as spin–orbit coupling raises r²SCAN's. The code is our DFT code, but for the channel's lattice and spin–orbit shift and the glass's ε∞, which are VASP's.", "check_against_measurements": {"summary": "This method failed its check, against internal photoemission from one group on 12 channels and photoemission from seven groups on silicon. Between channels, a change in the insulator's conduction edge over the channel's valence edge was 0.68 eV off (root mean square), where 0.5 was allowed and predicting no change gives 0.70. A change of insulator was 0.69 eV off for electrons, against 0.64, and 0.87 for holes, against 0.92. Without silica, both were about twice as far off as predicting no change. Against internal photoemission, the conduction edges of insulators other than silica lay 0.5 eV too low on silicon, on average, and 0.5 eV too high on germanium. Barriers for holes were 0.7 eV too high on average, and Al₂O₃'s and HfO₂'s on silicon 0.9 to 2.3 eV too high. Nine of the alloy channels weren't compared, SiGe among them. The channel's gap, which the barrier for electrons subtracts, is unchecked, as are the density, the permittivity and the bonds.", "properties": {}}, "caveats": ["The potential feels no long-range field, and it sets where the ions near the interface end up, and so the interface's dipole. Melting eight pairs again in r²SCAN moved their mean barriers by up to 0.7 eV, and the standard errors leave that out.", "A stack has a gap if r²SCAN gives it over 0.3 eV at its one k-point. The others are averaged in, and the mean is unsound if they are the majority.", "By our own rule, a cell is partly crystallised if its cations' strongest Bragg peak is over half a perfect crystal's. Glassy ones have 0.15 to 0.4 of it, and some lie between.", "The hybrid's gaps of these glasses can miss those of real films by about 2 eV either way. Silica's is 9.9 eV against a measured 8.9 (Afanas'ev and Stesmans, 2000)."], "this_stack": {"electron_barrier_ev": 2.078, "hole_barrier_ev": 1.27, "r2scan_gap_at_one_k_point_ev": 0.139}, "mean_of_all_stacks": {"electron_barrier_ev": 1.843, "hole_barrier_ev": 1.515, "percent_with_a_gap": 50.0}, "partly_crystallised": false, "strongest_bragg_peak_of_the_cations": 0.394, "mean_atom_of_the_channel_faces": {"bonds_to_insulator_anions": 1.938, "bonds_to_insulator_cations": 0.0, "bonds_along_the_face": 0.0, "share_with_under_four_bonds": 0.062}, "largest_force_left_ev_angstrom": 0.129, "quench_ps": 13.8, "structure_from_learned_potential": {"lattice_angstrom": [[11.229, 0.0, 0.0], [0.0, 11.229, 0.0], [0.0, 0.0, 33.316]], "sites_fractional": [["Ge", 0.0021, 0.0015, 0.4231], ["Ge", 0.2814, 0.2794, 0.4251], ["Ge", 0.0308, 0.5121, 0.4159], ["Ge", 0.2153, 0.7463, 0.4184], ["Ge", 0.5241, 0.9985, 0.4171], ["Ge", 0.7398, 0.2218, 0.4232], ["Ge", 0.4725, 0.4955, 0.423], ["Ge", 0.7907, 0.775, 0.4213], ["Ge", 0.3736, 0.1226, 0.3813], ["Ge", 0.3657, 0.6306, 0.379], ["Ge", 0.8772, 0.1183, 0.3772], ["Ge", 0.8815, 0.6231, 0.3777], ["Si", 0.1448, 0.3752, 0.3765], ["Si", 0.114, 0.884, 0.3751], ["Si", 0.6277, 0.3817, 0.3841], ["Si", 0.643, 0.8714, 0.3765], ["Si", 0.2502, 0.0007, 0.3379], ["Si", 0.2533, 0.5035, 0.3355], ["Si", 0.7522, 0.0002, 0.3353], ["Si", 0.7485, 0.498, 0.3393], ["Ge", 0.0041, 0.2536, 0.3383], ["Ge", 0.0002, 0.7509, 0.3353], ["Ge", 0.5042, 0.253, 0.3401], ["Ge", 0.503, 0.7513, 0.3386], ["Ge", 0.1264, 0.1236, 0.2949], ["Ge", 0.3736, 0.3764, 0.2949], ["Ge", 0.1264, 0.6236, 0.2949], ["Ge", 0.3736, 0.8764, 0.2949], ["Ge", 0.6264, 0.1236, 0.2949], ["Ge", 0.8736, 0.3764, 0.2949], ["Ge", 0.6264, 0.6236, 0.2949], ["Ge", 0.8736, 0.8764, 0.2949], ["Ge", 0.0014, 0.9986, 0.2518], ["Ge", 0.2486, 0.2514, 0.2518], ["Ge", 0.0014, 0.4986, 0.2518], ["Ge", 0.2486, 0.7514, 0.2518], ["Ge", 0.5014, 0.9986, 0.2518], ["Ge", 0.7486, 0.2514, 0.2518], ["Ge", 0.5014, 0.4986, 0.2518], ["Ge", 0.7486, 0.7514, 0.2518], ["Ge", 0.3736, 0.1236, 0.2097], ["Ge", 0.3736, 0.6236, 0.2097], ["Ge", 0.8736, 0.1236, 0.2097], ["Ge", 0.8736, 0.6236, 0.2097], ["Si", 0.1264, 0.3764, 0.2097], ["Si", 0.1264, 0.8764, 0.2097], ["Si", 0.6264, 0.3764, 0.2097], ["Si", 0.6264, 0.8764, 0.2097], ["Si", 0.2486, 0.9986, 0.1685], ["Si", 0.2486, 0.4986, 0.1685], ["Si", 0.7486, 0.9986, 0.1685], ["Si", 0.7486, 0.4986, 0.1685], ["Ge", 0.0014, 0.2514, 0.1685], ["Ge", 0.0014, 0.7514, 0.1685], ["Ge", 0.5014, 0.2514, 0.1685], ["Ge", 0.5014, 0.7514, 0.1685], ["Ge", 0.1264, 0.1236, 0.1264], ["Ge", 0.3736, 0.3764, 0.1264], ["Ge", 0.1264, 0.6236, 0.1264], ["Ge", 0.3736, 0.8764, 0.1264], ["Ge", 0.6264, 0.1236, 0.1264], ["Ge", 0.8736, 0.3764, 0.1264], ["Ge", 0.6264, 0.6236, 0.1264], ["Ge", 0.8736, 0.8764, 0.1264], ["Ge", 0.001, 0.0038, 0.0804], ["Ge", 0.2416, 0.2569, 0.0839], ["Ge", 0.995, 0.5082, 0.0839], ["Ge", 0.2517, 0.7467, 0.0808], ["Ge", 0.4978, 0.0053, 0.0833], ["Ge", 0.7476, 0.2507, 0.0787], ["Ge", 0.5066, 0.4985, 0.0803], ["Ge", 0.7426, 0.7556, 0.0836], ["Ge", 0.3654, 0.1298, 0.0427], ["Ge", 0.39, 0.629, 0.0364], ["Ge", 0.8749, 0.1268, 0.033], ["Ge", 0.8618, 0.6273, 0.0413], ["Si", 0.1275, 0.3952, 0.0431], ["Si", 0.128, 0.8768, 0.0398], ["Si", 0.6263, 0.3771, 0.0336], ["Si", 0.6279, 0.8872, 0.0422], ["Si", 0.2721, 0.9821, 0.0006], ["Si", 0.268, 0.4948, 0.9995], ["Si", 0.7565, 0.9799, 0.9952], ["Si", 0.7662, 0.4947, 0.9941], ["Ge", 0.9888, 0.299, 0.9969], ["Ge", 0.9695, 0.7735, 0.0004], ["Ge", 0.4717, 0.259, 0.9945], ["Ge", 0.4975, 0.7897, 0.9944], ["O", 0.5164, 0.5872, 0.4639], ["O", 0.5708, 0.1018, 0.8752], ["N", 0.392, 0.3746, 0.4473], ["O", 0.2064, 0.5746, 0.9649], ["Sr", 0.1634, 0.3429, 0.835], ["O", 0.9719, 0.4403, 0.4577], ["O", 0.197, 0.0353, 0.962], ["O", 0.3017, 0.6332, 0.6239], ["N", 0.3769, 0.4266, 0.5682], ["O", 0.3791, 0.8698, 0.8867], ["O", 0.612, 0.2616, 0.7163], ["Y", 0.0691, 0.48, 0.7366], ["Y", 0.0468, 0.5211, 0.9297], ["O", 0.7219, 0.5594, 0.9537], ["Y", 0.1707, 0.4448, 0.5791], ["N", 0.1104, 0.6065, 0.5487], ["Sr", 0.9156, 0.5865, 0.5113], ["Y", 0.4329, 0.9127, 0.585], ["O", 0.7675, 0.1165, 0.663], ["Y", 0.4991, 0.9818, 0.927], ["O", 0.8656, 0.2694, 0.6013], ["Y", 0.4672, 0.2736, 0.8832], ["Y", 0.0108, 0.2584, 0.4848], ["O", 0.8103, 0.3326, 0.8669], ["Sr", 0.7934, 0.6615, 0.7801], ["O", 0.2778, 0.2499, 0.8857], ["O", 0.9392, 0.9998, 0.7296], ["O", 0.053, 0.3251, 0.543], ["O", 0.8132, 0.2269, 0.4693], ["O", 0.3603, 0.1252, 0.7127], ["O", 0.1527, 0.5286, 0.8773], ["O", 0.8673, 0.6432, 0.6052], ["O", 0.1996, 0.854, 0.553], ["O", 0.5777, 0.9756, 0.7114], ["O", 0.7411, 0.1504, 0.7936], ["O", 0.6874, 0.0332, 0.9569], ["O", 0.2257, 0.1537, 0.5892], ["Y", 0.5477, 0.4567, 0.8076], ["Y", 0.7501, 0.797, 0.5888], ["Y", 0.8793, 0.6591, 0.6718], ["O", 0.9726, 0.6546, 0.7306], ["Y", 0.8564, 0.3187, 0.8041], ["O", 0.1155, 0.8376, 0.8666], ["O", 0.9271, 0.267, 0.7324], ["Sr", 0.747, 0.4622, 0.6016], ["N", 0.3794, 0.8961, 0.9796], ["O", 0.6455, 0.6026, 0.5492], ["O", 0.8285, 0.46, 0.6725], ["O", 0.1179, 0.6306, 0.4385], ["Y", 0.8158, 0.7719, 0.9122], ["Y", 0.385, 0.9452, 0.7328], ["O", 0.6059, 0.2315, 0.5472], ["O", 0.14, 0.9806, 0.7931], ["O", 0.5659, 0.5021, 0.6461], ["O", 0.5459, 0.0709, 0.6113], ["Y", 0.062, 0.8295, 0.7504], ["Y", 0.2449, 0.1037, 0.6529], ["Y", 0.9455, 0.3011, 0.661], ["Sr", 0.2037, 0.8119, 0.9322], ["Y", 0.0592, 0.6497, 0.8377], ["Sr", 0.3311, 0.4514, 0.6637], ["Y", 0.6498, 0.4608, 0.7055], ["O", 0.5721, 0.7934, 0.9457], ["O", 0.4574, 0.6257, 0.8124], ["O", 0.4178, 0.7603, 0.7102], ["Sr", 0.4918, 0.6737, 0.8837], ["O", 0.4593, 0.4666, 0.741], ["O", 0.0501, 0.1252, 0.6523], ["O", 0.0048, 0.1815, 0.8153], ["O", 0.7833, 0.8279, 0.6563], ["O", 0.1907, 0.2096, 0.461], ["Sr", 0.7767, 0.1355, 0.8985], ["O", 0.0668, 0.3139, 0.9494], ["O", 0.2191, 0.5809, 0.7137], ["N", 0.4597, 0.2694, 0.8105], ["N", 0.8872, 0.9884, 0.5895], ["O", 0.5027, 0.9249, 0.4629], ["Sr", 0.2262, 0.0132, 0.5021], ["Y", 0.243, 0.7646, 0.6671], ["Y", 0.2424, 0.2195, 0.9455], ["O", 0.201, 0.9082, 0.7133], ["O", 0.3913, 0.2437, 0.6461], ["O", 0.5551, 0.4482, 0.8754], ["Y", 0.5755, 0.0725, 0.507], ["O", 0.7538, 0.7081, 0.4665], ["Y", 0.5396, 0.1352, 0.6734], ["O", 0.1077, 0.3986, 0.6464], ["O", 0.8809, 0.4123, 0.978], ["O", 0.8495, 0.8737, 0.9796], ["O", 0.3391, 0.3757, 0.9816], ["Y", 0.9254, 0.9682, 0.6574], ["O", 0.2052, 0.7269, 0.7917], ["O", 0.8845, 0.8946, 0.4414], ["O", 0.0151, 0.0844, 0.5173], ["O", 0.9181, 0.606, 0.8869], ["O", 0.8516, 0.9405, 0.8838], ["N", 0.6737, 0.9232, 0.5341], ["Y", 0.4143, 0.2253, 0.5807], ["Y", 0.257, 0.703, 0.5194], ["Y", 0.4745, 0.6018, 0.5941], ["O", 0.1914, 0.3127, 0.756], ["Y", 0.733, 0.1208, 0.5951], ["O", 0.0083, 0.4819, 0.799], ["Y", 0.3568, 0.6372, 0.7568], ["O", 0.328, 0.9298, 0.6405], ["O", 0.6189, 0.1194, 0.4377], ["Y", 0.9873, 0.9585, 0.8377], ["Y", 0.8702, 0.9483, 0.5158], ["O", 0.9986, 0.7185, 0.951], ["O", 0.5627, 0.7835, 0.6168], ["Y", 0.0458, 0.7628, 0.5832], ["O", 0.6976, 0.6797, 0.8695], ["Sr", 0.5266, 0.418, 0.5123], ["Y", 0.0312, 0.1544, 0.5794], ["Y", 0.5606, 0.098, 0.8108], ["Y", 0.5876, 0.744, 0.5018], ["O", 0.4266, 0.961, 0.7951], ["Y", 0.7432, 0.4995, 0.8904], ["O", 0.2521, 0.815, 0.4635], ["O", 0.9456, 0.7989, 0.8048], ["Y", 0.2787, 0.8786, 0.8294], ["O", 0.7225, 0.4569, 0.7799], ["N", 0.4538, 0.1856, 0.9469], ["O", 0.9062, 0.7812, 0.5381], ["O", 0.7029, 0.6565, 0.7129], ["Y", 0.3868, 0.2853, 0.7493], ["O", 0.0444, 0.7929, 0.6523], ["Y", 0.7776, 0.1273, 0.7294], ["O", 0.4329, 0.7435, 0.5441], ["Y", 0.0755, 0.1395, 0.7569], ["Y", 0.6021, 0.7971, 0.6819], ["O", 0.4098, 0.0581, 0.5377]]}, "structure_after_r2scan": {"lattice_angstrom": [[11.229, 0.0, 0.0], [0.0, 11.229, 0.0], [0.0, 0.0, 33.316]], "sites_fractional": [["Ge", 0.0016, 0.9986, 0.4272], ["Ge", 0.2771, 0.2769, 0.4266], ["Ge", 0.033, 0.5141, 0.4187], ["Ge", 0.2164, 0.7499, 0.4198], ["Ge", 0.5273, 0.9988, 0.4192], ["Ge", 0.7389, 0.2228, 0.4246], ["Ge", 0.4685, 0.4944, 0.4253], ["Ge", 0.7889, 0.7747, 0.4238], ["Ge", 0.3738, 0.1202, 0.3826], ["Ge", 0.3674, 0.6331, 0.3792], ["Ge", 0.8799, 0.1164, 0.3783], ["Ge", 0.8821, 0.6242, 0.3795], ["Si", 0.1419, 0.3761, 0.3777], ["Si", 0.1116, 0.8857, 0.3757], ["Si", 0.6264, 0.3799, 0.3841], ["Si", 0.6441, 0.8728, 0.3774], ["Si", 0.2495, 0.0002, 0.3383], ["Si", 0.2532, 0.5031, 0.3367], ["Si", 0.7532, 0.0018, 0.3362], ["Si", 0.7486, 0.4987, 0.3399], ["Ge", 0.0039, 0.2537, 0.3387], ["Ge", 0.001, 0.7505, 0.3361], ["Ge", 0.5027, 0.2518, 0.3408], ["Ge", 0.5049, 0.7528, 0.3386], ["Ge", 0.1264, 0.1236, 0.2949], ["Ge", 0.3736, 0.3764, 0.2949], ["Ge", 0.1264, 0.6236, 0.2949], ["Ge", 0.3736, 0.8764, 0.2949], ["Ge", 0.6264, 0.1236, 0.2949], ["Ge", 0.8736, 0.3764, 0.2949], ["Ge", 0.6264, 0.6236, 0.2949], ["Ge", 0.8736, 0.8764, 0.2949], ["Ge", 0.0014, 0.9986, 0.2518], ["Ge", 0.2486, 0.2514, 0.2518], ["Ge", 0.0014, 0.4986, 0.2518], ["Ge", 0.2486, 0.7514, 0.2518], ["Ge", 0.5014, 0.9986, 0.2518], ["Ge", 0.7486, 0.2514, 0.2518], ["Ge", 0.5014, 0.4986, 0.2518], ["Ge", 0.7486, 0.7514, 0.2518], ["Ge", 0.3736, 0.1236, 0.2097], ["Ge", 0.3736, 0.6236, 0.2097], ["Ge", 0.8736, 0.1236, 0.2097], ["Ge", 0.8736, 0.6236, 0.2097], ["Si", 0.1264, 0.3764, 0.2097], ["Si", 0.1264, 0.8764, 0.2097], ["Si", 0.6264, 0.3764, 0.2097], ["Si", 0.6264, 0.8764, 0.2097], ["Si", 0.2486, 0.9986, 0.1685], ["Si", 0.2486, 0.4986, 0.1685], ["Si", 0.7486, 0.9986, 0.1685], ["Si", 0.7486, 0.4986, 0.1685], ["Ge", 0.0014, 0.2514, 0.1685], ["Ge", 0.0014, 0.7514, 0.1685], ["Ge", 0.5014, 0.2514, 0.1685], ["Ge", 0.5014, 0.7514, 0.1685], ["Ge", 0.1264, 0.1236, 0.1264], ["Ge", 0.3736, 0.3764, 0.1264], ["Ge", 0.1264, 0.6236, 0.1264], ["Ge", 0.3736, 0.8764, 0.1264], ["Ge", 0.6264, 0.1236, 0.1264], ["Ge", 0.8736, 0.3764, 0.1264], ["Ge", 0.6264, 0.6236, 0.1264], ["Ge", 0.8736, 0.8764, 0.1264], ["Ge", 0.9992, 0.0039, 0.0812], ["Ge", 0.2431, 0.2555, 0.0847], ["Ge", 0.995, 0.5068, 0.0847], ["Ge", 0.2511, 0.7465, 0.0816], ["Ge", 0.4981, 0.004, 0.084], ["Ge", 0.7479, 0.2496, 0.0794], ["Ge", 0.5058, 0.4982, 0.0812], ["Ge", 0.7432, 0.7549, 0.0846], ["Ge", 0.3651, 0.1275, 0.0432], ["Ge", 0.3874, 0.6275, 0.0375], ["Ge", 0.8734, 0.1244, 0.0333], ["Ge", 0.8608, 0.6247, 0.0424], ["Si", 0.1286, 0.3934, 0.0448], ["Si", 0.1257, 0.8759, 0.0412], ["Si", 0.6248, 0.375, 0.0349], ["Si", 0.6268, 0.8844, 0.0431], ["Si", 0.2685, 0.9797, 0.0021], ["Si", 0.2676, 0.4904, 0.0012], ["Si", 0.7564, 0.9746, 0.9961], ["Si", 0.7665, 0.49, 0.9961], ["Ge", 0.9906, 0.2953, 0.0001], ["Ge", 0.9703, 0.7685, 0.0023], ["Ge", 0.4713, 0.2557, 0.9954], ["Ge", 0.4938, 0.7881, 0.9966], ["O", 0.5097, 0.5838, 0.4667], ["O", 0.5656, 0.0914, 0.8759], ["N", 0.3873, 0.3736, 0.4485], ["O", 0.2083, 0.5662, 0.9654], ["Sr", 0.1576, 0.3302, 0.8348], ["O", 0.9774, 0.4449, 0.4613], ["O", 0.194, 0.0321, 0.9636], ["O", 0.2971, 0.6236, 0.626], ["N", 0.3727, 0.4194, 0.5699], ["O", 0.3744, 0.8624, 0.8887], ["O", 0.6052, 0.2521, 0.7186], ["Y", 0.0643, 0.469, 0.7363], ["Y", 0.0479, 0.5129, 0.9303], ["O", 0.7251, 0.55, 0.9547], ["Y", 0.167, 0.4434, 0.5813], ["N", 0.1063, 0.6019, 0.5502], ["Sr", 0.9056, 0.5813, 0.5146], ["Y", 0.4323, 0.907, 0.587], ["O", 0.7623, 0.1064, 0.6651], ["Y", 0.4965, 0.9745, 0.9278], ["O", 0.8586, 0.2602, 0.6042], ["Y", 0.463, 0.2655, 0.8831], ["Y", 0.0087, 0.2608, 0.488], ["O", 0.8127, 0.3247, 0.8683], ["Sr", 0.7898, 0.6524, 0.7799], ["O", 0.2732, 0.2445, 0.8876], ["O", 0.9336, 0.9886, 0.7319], ["O", 0.0479, 0.3227, 0.5468], ["O", 0.8109, 0.24, 0.4703], ["O", 0.3551, 0.1144, 0.7147], ["O", 0.1499, 0.5177, 0.8777], ["O", 0.861, 0.6325, 0.6067], ["O", 0.1876, 0.8501, 0.5538], ["O", 0.5733, 0.9661, 0.7145], ["O", 0.7356, 0.1405, 0.7957], ["O", 0.6875, 0.0232, 0.9572], ["O", 0.2208, 0.1443, 0.5917], ["Y", 0.5428, 0.447, 0.8082], ["Y", 0.7429, 0.7857, 0.5903], ["Y", 0.8734, 0.6494, 0.6728], ["O", 0.9663, 0.6437, 0.7319], ["Y", 0.8531, 0.3085, 0.8045], ["O", 0.1113, 0.8279, 0.8679], ["O", 0.9206, 0.2556, 0.7345], ["Sr", 0.7415, 0.4524, 0.603], ["N", 0.3758, 0.893, 0.9823], ["O", 0.6416, 0.6014, 0.5512], ["O", 0.821, 0.4501, 0.6745], ["O", 0.1257, 0.6302, 0.4398], ["Y", 0.8183, 0.7632, 0.9132], ["Y", 0.3791, 0.9348, 0.7345], ["O", 0.6011, 0.227, 0.5503], ["O", 0.1366, 0.969, 0.7943], ["O", 0.5599, 0.4952, 0.6475], ["O", 0.5399, 0.0638, 0.6137], ["Y", 0.0571, 0.8181, 0.7508], ["Y", 0.2396, 0.0939, 0.6548], ["Y", 0.938, 0.2911, 0.6635], ["Sr", 0.201, 0.8085, 0.9329], ["Y", 0.0558, 0.6389, 0.8377], ["Sr", 0.3252, 0.4432, 0.6656], ["Y", 0.6425, 0.4524, 0.706], ["O", 0.5656, 0.7852, 0.9483], ["O", 0.4533, 0.6157, 0.814], ["O", 0.4121, 0.7509, 0.7118], ["Sr", 0.4896, 0.6653, 0.8845], ["O", 0.4541, 0.4571, 0.7429], ["O", 0.0451, 0.1177, 0.6558], ["O", 0.0007, 0.1687, 0.816], ["O", 0.7778, 0.818, 0.6577], ["O", 0.1884, 0.2117, 0.4641], ["Sr", 0.7733, 0.1263, 0.8969], ["O", 0.0652, 0.307, 0.9523], ["O", 0.2141, 0.5725, 0.7157], ["N", 0.454, 0.2597, 0.812], ["N", 0.8849, 0.9824, 0.5916], ["O", 0.507, 0.9219, 0.4644], ["Sr", 0.2192, 0.0134, 0.5055], ["Y", 0.2388, 0.7568, 0.6684], ["Y", 0.2413, 0.2153, 0.9471], ["O", 0.1946, 0.9011, 0.7144], ["O", 0.3857, 0.236, 0.6488], ["O", 0.5543, 0.4392, 0.8762], ["Y", 0.5714, 0.0686, 0.5097], ["O", 0.7471, 0.7053, 0.468], ["Y", 0.533, 0.1249, 0.6758], ["O", 0.0997, 0.3928, 0.6502], ["O", 0.882, 0.4068, 0.9827], ["O", 0.85, 0.8675, 0.9823], ["O", 0.3404, 0.3709, 0.9847], ["Y", 0.9206, 0.9585, 0.6588], ["O", 0.2017, 0.717, 0.7931], ["O", 0.8826, 0.8922, 0.4449], ["O", 0.0078, 0.0859, 0.5196], ["O", 0.918, 0.5986, 0.8887], ["O", 0.8531, 0.9321, 0.8856], ["N", 0.6674, 0.921, 0.5383], ["Y", 0.4085, 0.2182, 0.5832], ["Y", 0.2488, 0.7014, 0.5202], ["Y", 0.4679, 0.5964, 0.5953], ["O", 0.1862, 0.3021, 0.7573], ["Y", 0.7273, 0.1114, 0.5972], ["O", 0.0052, 0.471, 0.7997], ["Y", 0.3527, 0.6272, 0.7581], ["O", 0.3257, 0.9212, 0.6424], ["O", 0.6189, 0.121, 0.4404], ["Y", 0.9834, 0.9486, 0.8377], ["Y", 0.8672, 0.945, 0.5206], ["O", 0.0004, 0.7112, 0.9536], ["O", 0.5566, 0.7747, 0.6187], ["Y", 0.0398, 0.7556, 0.5849], ["O", 0.696, 0.6741, 0.8725], ["Sr", 0.5229, 0.4127, 0.5147], ["Y", 0.0257, 0.1506, 0.5819], ["Y", 0.5541, 0.0877, 0.8113], ["Y", 0.5811, 0.7421, 0.5036], ["O", 0.4211, 0.9504, 0.7968], ["Y", 0.7428, 0.4917, 0.8904], ["O", 0.2519, 0.8184, 0.4649], ["O", 0.942, 0.7868, 0.8061], ["Y", 0.2735, 0.8676, 0.8304], ["O", 0.7199, 0.4489, 0.7834], ["N", 0.4532, 0.1816, 0.9482], ["O", 0.8983, 0.7745, 0.5403], ["O", 0.696, 0.6466, 0.7141], ["Y", 0.3816, 0.2753, 0.7502], ["O", 0.039, 0.7831, 0.6541], ["Y", 0.7713, 0.1156, 0.7311], ["O", 0.4255, 0.7383, 0.5457], ["Y", 0.0701, 0.1271, 0.7571], ["Y", 0.5969, 0.7882, 0.6834], ["O", 0.4059, 0.0524, 0.5397]]}, "definitions": "The barrier for holes is the channel's valence edge less the insulator's, and that for electrons is the insulator's conduction edge less the channel's. By our own rule, the glass's valence edge passes over one filled level for every 20 anions, which in oxides usually puts it 0.2 to 0.7 eV under the highest, and with nitrogen can put it further. Its conduction edge passes over up to as many empty levels that are spread over fewer than ten atoms.", "run_times": ["r²SCAN and HSE06 on the channel's crystal in our DFT code (8 atoms): 227 s on 16 vCPUs (AMD EPYC).", "melt, quench and vibrations of the glass with PET-MAD, 6 runs (105 atoms): 1,587 to 2,153 s each on 4 vCPUs (AMD EPYC).", "r²SCAN relaxation of the glass in our DFT code, 6 runs (105 atoms): 114 to 481 s each on 16 vCPUs (AMD EPYC, Intel Xeon).", "levels of the glass in our DFT code, once with HSE06 and twice with dielectric-dependent PBE0, 6 runs (105 atoms): 226 to 676 s each on 16 vCPUs (AMD EPYC, Intel Xeon).", "melt and quench of the insulator on the channel with PET-MAD, 10 runs (220 atoms): 1,095 to 3,314 s each on 16 vCPUs (AMD EPYC).", "r²SCAN relaxation of the stack in our DFT code, 10 runs (220 atoms): 215 to 491 s each on 16 vCPUs (AMD EPYC, Intel Xeon)."]}